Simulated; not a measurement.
{"formula": "FePdPtAu", "space_group": "P4mm", "property": "magnetic ground state among collinear orders", "method": {"name": "r²SCAN", "program": "dft", "known_error": "On metals of V to Ni other than oxides and halides in our tests, it told rightly whether a magnet has a net moment or is an antiferromagnet in 82 of 96, made strong magnets' net moments 14% too large on average, and gave moments to 13 of 22 that have no magnetic order. Its competing phases and elements may have used any of our builds. Put on one zero, their energies agreed within 0.13 meV per atom in nine of ten, but about one magnetic run in fifty ended in another state."}, "notes": ["The moments are spins alone, and a site's is that within a sphere whose radius is about 0.4 of its atom's shortest bond.", "The values with spin–orbit coupling rest on a further run, with no atom moved and the spins started along c. All the others leave it out.", "Moments that are too large can reverse the polarisation's sign, as they do in iron.", "r²SCAN puts the magnetic metals Cr, Fe and Co too low in energy beside many of their compounds, so one that has been made can seem unstable, most of all where that element is among its competing phases.", "In our tests r²SCAN made most magnetic metals' net moments too large, a few by over half. A weak moment can be several times too large, and even a large one may not be real."], "caution": "Some of these results are doubtful; see the notes after them.", "values": {"magnetic_order": "ferromagnetic", "kind_of_order_is_decided_in_this_method": true, "net_moment_μB_per_formula_unit": 3.96, "magnetisation_T": 0.76, "site_moments_μB": {"Fe": 3.43, "Pd": 0.29, "Pt": 0.36}, "spin_polarisation_at_fermi_level_percent": -47, "with_spin_orbit": {"sizes_of_spin_moments_μB": {"Fe": 3.41, "Pd": 0.28, "Pt": 0.35}, "net_spin_moment_μB_per_formula_unit": 3.95}, "without_it_on_the_same_k_points": {"sizes_of_spin_moments_μB": {"Fe": 3.43, "Pd": 0.29, "Pt": 0.36}, "net_spin_moment_μB_per_formula_unit": 3.97}, "list_of_orders": [{"order": "parallel spins", "energy_meV_per_magnetic_atom": 0}, {"order": "spins opposed in none of the Fe–Fe pairs at 2.87 Å and half at 7.35 Å", "energy_meV_per_magnetic_atom": 24}, {"order": "spins opposed in none of the Fe–Fe pairs at 2.87 Å and all at 7.35 Å", "energy_meV_per_magnetic_atom": 38}, {"order": "spins opposed in all of the Fe–Fe pairs at 2.87 Å and none at 7.35 Å", "energy_meV_per_magnetic_atom": 40}]}, "structure": {"cell": {"a": 2.878, "c": 7.334}, "sites": [["Fe", "1a", 0, 0, 0], ["Pd", "1b", 0.5, 0.5, 0.2243], ["Pt", "1b", 0.5, 0.5, 0.7809], ["Au", "1a", 0, 0, 0.4984]], "relaxed_in": "r²SCAN", "starting_structure": "a calculated one from the Alexandria database"}, "ground_state": {"method": "r²SCAN", "program": "dft", "energy_above_hull_meV_per_atom": 43}, "notes_on_the_results": {"notes": ["By their coarse meshes of k-points, the list's energies can be several meV off.", "The polarisation is averaged over about 0.1 eV, and is negative since it favours the minority spin.", "This is the lowest state found from 11 collinear starts. The list's distances and energies, per Fe, are from rougher runs with fewer k-points, on the structure relaxed from parallel spins. With the two compared states relaxed and with the full k-points, the best other state (spins opposed in none of the pairs at 2.87 Å and all at 7.35 Å) lies 23 meV per Fe higher. The list leaves out further states, from +64 up."]}}